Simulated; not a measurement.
{"formula": "RbSn2Br5", "space_group": "I4/mcm", "property": "the gap and the moments in HISS, a hybrid with two range separations", "method": {"name": "a middle-range hybrid, starting from the crystal as relaxed in r²SCAN+rVV10", "program": "dft", "run_in": "HISS", "in_general": "HISS has exact exchange only at middle range (Lucero et al., 2012). Spin–orbit coupling and zero-point motion are left out. Allowing for those, in our tests it usually beat HSE06 in main-group semiconductors above 1.5 eV (tetrahedral ones mostly within 0.3), copper and silver halides, and wide-gap ionic crystals, though there it stays too narrow. Narrower gaps were too wide, and transition-metal oxides' by up to 3 eV. The DFT code gives the levels and the moments, and our own scripts find the band edges among them.", "caveats": ["The authors of HISS fitted its three parameters partly to the band gaps of a small set of solids, and this crystal may have been among them."]}, "notes": ["The DFT code calculated the crystal as relaxed in r²SCAN+rVV10, with no atom moved, in HISS, which has exact exchange only at middle range, on PBE: at most 36%, where two electrons are 0.8 Å apart, and none where they meet or are far apart."], "structure": {"cell": {"a": 8.355, "c": 14.604}, "sites": [["Rb", "4a", 0, 0, 0.25], ["Sn", "8h", 0.1777, 0.6777, 0], ["Br", "4c", 0, 0, 0], ["Br", "16l", 0.1605, 0.6605, 0.364]], "relaxed_in": "r²SCAN+rVV10", "starting_structure": "a calculated one from the Materials Project"}, "values": {"band_gap_by_HISS_in_eV": 3.3, "excess_of_the_least_direct_gap_over_the_band_gap_by_HISS_in_eV": 0.24}, "notes_on_the_results": {"notes": ["Band gap (HISS): 3.30 eV, indirect, from a point near k = (0.3, 0.3, 1) to the zone-boundary point k = (0, 0, 1). The least direct gap is 3.54 eV, at a point near k = (0.04, 0.03, 0.98). r²SCAN+rVV10's own gap is 2.54 eV, and its least direct gap is 2.77 eV. Here k is in the reciprocal axes of the conventional cell."]}, "run_times": {"this_calculation": ["HISS single point with band energies (16 atoms, 16 k-points, bands at 4 k-points): 1.9 min on 16 vCPUs (Intel Xeon)."]}}